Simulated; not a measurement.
{"formula": "Cs4UCl7", "space_group": "C2/m", "property": "refractive index and optical absorption", "method": {"name": "r²SCAN+U by independent particles, moved to HSE06's gap, without excitons, local fields, phonons or spin–orbit coupling", "program": "dft", "known_error": "We have no test on magnets, and in our tests on 54 other crystals with direct gaps over 1.2 eV, it missed the refractive index measured below the gap by 3% on average."}, "notes": ["In a magnet one shift for all transitions is crude, and those within an ion's own shell, which colour many such crystals, are missing. With uranium, spin–orbit coupling could lower the edge by anything from almost nothing to about 1.2 eV, and no value from this spectrum is corrected for that. If p, d or f levels of uranium form a band edge, spin–orbit coupling mixes them, which can brighten a weak or forbidden transition, though not one that parity forbids. r²SCAN+U misplaces the f levels of uranium, so the transitions from or to them are unreliable.", "Spin–orbit coupling, which is left out, splits a partly filled f shell, and may change the gap and this spectrum markedly.", "The onsets share the error of HSE06's gap. We have no test on such magnets, and in our tests on four magnetic dioxides of actinides HSE06 missed the measured gap by 0.3 eV on average.", "The remaining notes are on the crystal's structure and ground state.", "The ground state's moments on uranium are the spins alone, without the orbital moments that spin–orbit coupling brings. The real moments on uranium, and their order, may be quite different, or they may vanish.", "In our tests on UO₂, CeO₂ and CeF₃, the gap in r²SCAN+U was about 1 to 3 eV too narrow (against the measured gaps in Chen and Kaltsoyannis, J. Phys. Chem. C 126, 11426, 2022; Lukens et al., Chemical Science, 2023; and Itoh et al., Journal of Luminescence, 2009).", "With spin–orbit coupling a gap in r²SCAN+U is usually too narrow, so it needn't be nearer the real one than the gap without.", "r²SCAN+U can choose the wrong magnetic order, or give one to a crystal that really has none."], "caution": "The crystal's structure or ground state is in some doubt; see the notes after the results.", "structure": {"cell": {"a": 17.446, "b": 5.659, "c": 11.872, "beta": 124.69}, "sites": [["Cs", "4i", 0.2659, 0, 0.6518], ["Cs", "4i", 0.4232, 0, 0.2373], ["U", "2a", 0, 0, 0], ["Cl", "2b", 0, 0.5, 0], ["Cl", "4i", 0.0773, 0, 0.2744], ["Cl", "4i", 0.17, 0, 0.0373], ["Cl", "4i", 0.3625, 0, 0.4607]], "relaxed_in": "r²SCAN+U (U = 1 eV on uranium)", "starting_structure": "a calculated one from the Alexandria database"}, "values": {"refractive_index_at_long_wavelengths": 1.63, "electronic_permittivity": 2.66, "refractive_index_at_589_nm": 1.67, "refractive_index_at_589_nm_by_polarisation": {"at 51° from a": 1.66, "at 17° from c": 1.67, "along b": 1.68}, "birefringence_at_long_wavelengths": 0.008, "birefringence_at_589_nm": 0.025, "abbe_number": 13, "onset_of_direct_absorption_at_1_per_μm_eV": 2.83, "onset_above_band_gap_eV": 0.0, "onset_of_direct_absorption_at_10_per_μm_eV": 6.41, "direct_absorption_at_589_nm_per_μm": 0, "efficiency_of_an_ideal_solar_cell_0.5_μm_thick_by_direct_absorption_percent": 5.9}, "ground_state": {"method": "r²SCAN+U", "program": "dft", "energy_above_hull_meV_per_atom": 52, "magnetic_order": "ferromagnetic", "kind_of_order_is_decided_in_this_method": false}, "notes_on_the_results": {"notes": ["Every transition is moved up by 0.65 eV, which makes the least direct gap 2.83 eV, as in HSE06. That is also its band gap, to within 0.02 eV.", "The transition across r²SCAN+U's least direct gap, at Γ, is weak: its Kane energy 2|p|²/m is 0.38 eV, as a mean over polarisations. That is summed over the 3 transitions within about 0.03 eV of the lowest. The first transition at that point whose mean Kane energy is 1 eV or more lies 3.02 eV higher.", "The polarisations' onsets lie close together: their spread, from where one reaches 1 per μm to where all do, is 0.04 eV.", "Up to 10 eV, the mean ε₂, smoothed by 0.1 eV, has peaks of 0.62 at 3.0 eV, 0.33 at 3.8 eV and 3.0 at 9.1 eV.", "Sunlight (AM1.5G) offers 2.9 mA/cm² above the band gap of 2.82 eV, of which a film 500 nm thick on a mirror, with no reflection at its front, absorbs 2.6. With only the radiative loss of a perfect absorber with that gap, a film's efficiency would be 5.9%.", "The remaining notes are on the crystal's structure and ground state.", "The magnetic order is undecided, since the lowest states are too close to rank with confidence."]}, "run_times": {"this_property": ["HSE06 single point with band energies, 2 runs (12 atoms, 24 k-points, bands at 3 k-points, spin-polarised): 4.2 to 7.0 min each on 32 vCPUs (Intel Xeon).", "PBEsol+U single point, 2 runs (12 atoms, 9 k-points, spin-polarised): 13 to 97 s each on 4 vCPUs (Intel Xeon).", "PBEsol+U search for the lowest filling of the orbitals (12 atoms, 9 k-points, spin-polarised, light settings): 2.8 min on 4 vCPUs (Intel Xeon).", "r²SCAN+U single point with independent-particle optics, 2 runs (12 atoms, 120 k-points, spin-polarised): 79 s (1 k-point for the optics, 39 empty bands) and 14 min (93 empty bands, k·p interpolation between the k-points) on 16 vCPUs (Intel Xeon).", "Together these used 10 vCPU-hours."]}}